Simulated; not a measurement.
{"fragment": "CH3CCHCCH", "formula": "C5H5", "face": "NiSi₂(111)", "about": "Part of a network of reactions for the thermal atomic layer deposition of NiSi2 on itself. The slab was cut from the crystal at rev-vdW-DF2's lattice (a = 5.437 Å), and is 10.9 Å thick, with its lowest 50% of atoms held and Si outermost. In rev-vdW-DF2 it had the lowest surface energy of 18 endings of 9 low-index faces that aren't polar, each in its smallest cell, at chemical potentials midway between those of the film's equilibria with its two neighbouring solids. In rev-vdW-DF2's tests of this slab with Cl, CO and an adatom, a finer k-mesh than the energies' moved an energy of adsorption by up to 0.02 eV (2.5%), a wider cell (where the site was the same) by 0.009 eV (1.1%), and more held layers by 0.01 eV (1.2%), where the percentages are of those energies' mean size.", "method": "Plane-wave PAW DFT. rev-vdW-DF2 made the structures and vibrations, from starts that learned potentials proposed, and r²SCAN+rVV10, optB88-vdW and RPBE are single points on those structures. optB88-vdW is close kin to rev-vdW-DF2, so their agreement shows little, and RPBE has no dispersion, so it binds large fragments too weakly. A star marks what is adsorbed. Each fragment is alone in its cell on a clean face, where a film that grows is crowded and rough. Energies are electronic, with no zero-point energy unless they say so. The slab is Ni36Si72, with its lowest 54 atoms held, in a cell of 1.15 nm² by 27.5 Å, with a dipole correction. Its k-mesh is 2×2 shifted for structures and 3×3 shifted for energies, which are extrapolated from a Gaussian smearing of 0.2 eV. Each energy had a search for lower electronic states. rev-vdW-DF2's also tested for a magnet, and the other methods have spin only where it found one. Free molecules and solids were relaxed in rev-vdW-DF2 too, in cells and meshes of their own, and each method has one cutoff for them and the slab. Atoms count as bonded within 1.22 times the sum of their covalent radii plus 0.1 Å, and hollows of different stacking aren't told apart. Wavenumbers are with the slab held still, so by the reduced mass the stretch of a bond to one of its atoms is too low, by up to about half where that atom is much the lighter.", "search": "The learned potential PET-MAD relaxed 112 starts, which were made by docking it at random sites. It then tried 96 changes to the lowest. Another learned potential relaxed 144 more starts. DFT relaxed 2 of the proposed structures.", "known_errors": ["Against 9 binding energies of H, O and small molecules on Ru, Rh and Ir, derived from measurements, the mean absolute error was 0.33 eV (29% of the mean size) in rev-vdW-DF2, 0.49 (43%) in r²SCAN+rVV10, 0.33 (29%) in optB88-vdW and 0.29 (25%) in RPBE. In rev-vdW-DF2, all of them were too strong. RPBE's error is mostly that of NH₃ and two alkanes, which it binds too weakly or not at all. In rev-vdW-DF2, 7 differences between them of over 0.2 eV (0.61 on average) were 25% off, and 100% had the right sign. So rev-vdW-DF2 missed our pass mark (0.2 eV and 25%, with differences under 50% off and 85% right in sign). Trends between faces are barely tested. No measured case had a halogen, a precursor or a large ligand, or was on Mo or a compound.", "A random 75 early fragments were searched again, about three times as hard and from another seed. In rev-vdW-DF2 that found a state over 0.1 eV lower (3% of a mean formation energy) in 6 of them, by at most 0.8 eV. The larger ones among them had had about 50 to 65 starts on PET-MAD, where later ones have 112."], "first_starts_that_became_something_else_on_PET-MAD": {"cyclo[C(CH)C(CH3)CH]*": 2, "cyclo[C(CH3)CHCCH]*": 1, "CH3CCCCH* + H*": 1}, "formation_energy_eV": {"reaction": "5 CH4(g) → CH3CCHCCH* + 7.5 H2(g)", "rev-vdW-DF2": 5.43, "r²SCAN+rVV10": 5.95, "optB88-vdW": 5.38, "RPBE": 6.94, "range": "1.56 eV, 26% of their mean size (0.57 eV without RPBE)", "signs": "agree"}, "in_rev-vdW-DF2": {"bonded": "C to 1 Ni and 1 Si (×2); C to 1 Si", "bonds_to_the_slab_Å": {"C1–Si(s)": [1.86], "C1–Ni(s)": [2.14], "C3–Si(s)": [1.91], "C3–Ni(s)": [2.13], "C6–Si(s)": [1.91]}, "own_bonds_Å": {"C1–C3": 1.42, "C3–C4": 1.48, "C4–C6": 1.35, "C6–C7": 1.5}, "bader_charge_e": -2.06, "bader_charges_e": {"C1": -0.79, "C3": -0.72, "C4": -0.04, "C6": -0.66, "C7": 0.02}, "work_function_eV": {"clean": 4.74, "with_it": 4.26}, "d_band_centre_of_the_bonded_atoms_when_clean_eV": -2.67, "largest_move_of_a_slab_atom_Å": 0.15, "poses_and_their_eV_above_it_on_the_structures_mesh": [["C to 1 Ni and 1 Si (×2); C to 1 Si", 0.0], ["C to 1 Si (×2); C to 1 Ni and 1 Si", 0.44]], "structure_Å": "C1 0.00 0.00 1.22; H2 -0.52 0.73 1.86; C3 1.41 0.12 1.27; C4 1.87 1.27 2.10; H5 2.49 1.05 2.98; C6 1.47 2.53 1.82; C7 1.66 3.68 2.76; H8 0.68 4.08 3.08; H9 2.20 4.52 2.29; H10 2.21 3.38 3.66; Ni(s) 0.75 0.55 -0.71; Si(s) -1.14 -0.79 -0.01; Si(s) 2.66 -0.71 0.09; Si(s) 0.84 2.76 0.04"}, "run_times": ["a search for a fragment's poses with the learned potential PET-MAD (118 atoms): 760 s on 16 vCPUs (AMD EPYC).", "relaxations with a learned potential, and not DFT (118 atoms): 56 s on one shared H100.", "rev-vdW-DF2 relaxation of a slab, 3 runs (108 to 118 atoms): 33 to 402 s each on 16 vCPUs (AMD EPYC, Intel Xeon).", "rev-vdW-DF2 single point on a slab, with a search for lower electronic states, 3 runs (108 to 118 atoms): 26 to 1,134 s each on 16 vCPUs (AMD EPYC, Intel Xeon).", "r²SCAN+rVV10 single point on a slab, with a search for lower electronic states, 2 runs (108 to 118 atoms): 128 to 653 s each on 16 vCPUs (AMD EPYC, Intel Xeon).", "optB88-vdW single point on a slab, with a search for lower electronic states, 2 runs (108 to 118 atoms): 47 to 149 s each on 16 vCPUs (AMD EPYC, Intel Xeon).", "RPBE single point on a slab, with a search for lower electronic states, 2 runs (108 to 118 atoms): 45 to 125 s each on 16 vCPUs (AMD EPYC, Intel Xeon).", "rev-vdW-DF2 force constants of an adsorbate by finite differences in the DFT code, 2 runs (118 atoms): 775 to 2,624 s each on 16 vCPUs (Intel Xeon)."]}